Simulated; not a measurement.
{"formula": "Li4NH", "space_group": "I4_1/a", "property": "Seebeck coefficient against doping and temperature", "of": {"carriers": "electrons"}, "method": {"name": "Boltzmann equation at a constant relaxation time, on HSE06's bands with spin–orbit coupling, as our own script fitted them to its levels and r²SCAN's", "program": "The DFT code and BoltzTraP2 26.3.1", "known_error": "In our only tests with gaps over 1 eV in r²SCAN, on three oxides and TiCoSb, whose gaps reach 2.2 eV, it fell short of all 14 measured coefficients, typically by a third."}, "notes": ["BoltzTraP2 interpolated the bands from 240 k-points that symmetry leaves distinct, and misses further points near the edges by about 1 meV.", "Each mass is that of one parabolic band with as many electrons and the same conductivity or Seebeck coefficient.", "The values without an axis are for grains of all orientations side by side.", "While one sign of carrier conducts, the coefficient depends on how the relaxation time changes with energy, and not on its length. The second set of values has scattering in proportion to the density of states, which in doped crystals missed measurements by more, nearly always falling short, and sometimes had the wrong sign.", "Doping only moves the Fermi level in the static crystal's bands, which is crude at 10²¹ per cm³. Phonon drag and polarons are left out, and whether the crystal can be so doped or so heated isn't calculated.", "The remaining notes are on the crystal's structure and ground state.", "The gap in r²SCAN is typically 20 to 30% too narrow, by our tests."], "structure": {"origin_choice": 2, "cell": {"a": 4.831, "c": 9.832}, "sites": [["Li", "16f", 0.1922, 0.0441, 0.2824], ["N", "4a", 0, 0.25, 0.125], ["H", "4b", 0, 0.25, 0.625]], "relaxed_in": "r²SCAN", "starting_structure": "a measured one from the Crystallography Open Database"}, "values": {"net_doping_per_cm3": [1e+18, 1e+19, 1e+20, 1e+21], "seebeck_coefficient_microvolt_per_K": {"300 K": [-403, -212, -69, -77], "600 K": [-502, -308, -145, -117], "900 K": [-598, -403, -234, -151]}, "seebeck_coefficient_with_scattering_by_density_of_states_microvolt_per_K": {"300 K": [-352, -167, -39, 61], "600 K": [-441, -247, -78, 38], "900 K": [-501, -304, -122, 6]}, "seebeck_coefficient_by_axis_microvolt_per_K": {"a": {"300 K": [-402, -212, -68, -90], "600 K": [-504, -309, -150, -131], "900 K": [-609, -414, -247, -163]}, "c": {"300 K": [-404, -213, -70, -48], "600 K": [-500, -305, -137, -85], "900 K": [-581, -385, -210, -121]}}, "conductivity_over_relaxation_time_1e18_per_ohm_m_s": {"300 K": [0.055, 0.55, 5.1, 32], "600 K": [0.051, 0.51, 4.7, 31], "900 K": [0.044, 0.44, 4.1, 29]}, "conductivity_over_relaxation_time_by_axis_1e18_per_ohm_m_s": {"a": {"300 K": [0.051, 0.51, 4.6, 33], "600 K": [0.048, 0.47, 4.3, 33], "900 K": [0.042, 0.42, 3.9, 31]}, "c": {"300 K": [0.064, 0.63, 5.9, 29], "600 K": [0.059, 0.59, 5.4, 27], "900 K": [0.049, 0.48, 4.4, 25]}}, "fermi_level_above_the_conduction_band_bottom_eV": {"300 K": [-0.06, 0.01, 0.15, 0.39], "600 K": [-0.17, -0.04, 0.12, 0.37], "900 K": [-0.32, -0.14, 0.07, 0.33]}, "conductivity_mass_in_electron_masses": {"300 K": [0.51, 0.51, 0.56, 0.89], "600 K": [0.55, 0.55, 0.6, 0.91], "900 K": [0.64, 0.64, 0.69, 0.96]}, "seebeck_mass_in_electron_masses": {"300 K": [0.49, 0.5, 0.51, 2.7], "600 K": [0.54, 0.54, 0.63, 2.2], "900 K": [0.75, 0.77, 0.92, 2.1]}, "highest_power_factor_over_relaxation_time_1e10_W_per_m_K2_s": {"300 K": 19, "600 K": 42, "900 K": 67}, "doping_at_that_power_factor_per_cm3": {"300 K": 1e+21, "600 K": 1e+21, "900 K": 1e+21}, "seebeck_coefficient_at_that_power_factor_microvolt_per_K": {"300 K": -77, "600 K": -117, "900 K": -151}, "with_a_coefficient_of_at_least_100_microvolt_per_K": {"highest_power_factor_over_relaxation_time_1e10_W_per_m_K2_s": {"300 K": 2.9}, "doping_at_that_power_factor_per_cm3": {"300 K": 3e+19}, "seebeck_coefficient_at_that_power_factor_microvolt_per_K": {"300 K": -137}}, "gap_of_these_bands_eV": 3.01}, "ground_state": {"method": "r²SCAN", "program": "dft", "energy_above_hull_meV_per_atom": 0, "magnetic_order": "none"}, "notes_on_the_results": {"notes": ["The bands are r²SCAN's, corrected by a fit to HSE06's own levels at 62 k-points. Near the edges the fit misses a point that is left out of it by about 2 meV, on average.", "The bands have a gap of 3.01 eV, against a gap of 2.47 eV in r²SCAN with spin–orbit coupling.", "Within 0.3 eV of their bottom, the conduction bands have minima at Γ (one valley).", "The highest power factor is sought among the dopings of 10¹⁷ to 10²¹ per cm³ that give the coefficient the carriers' own sign, and leave the Fermi level within 0.5 eV of the gap. At 300, 600 and 900 K it is still rising at one of those limits. At 300 K its coefficient is under 100 μV/K in size, so the carriers' own conduction of heat would leave a poor thermoelectric."]}, "run_times": {"this_property": ["r²SCAN+SOC single point with band energies, 5 runs (12 atoms, 75 k-points): from 4 s (bands at 14 k-points) to 11 s (bands at 159 k-points) on 16 vCPUs, summing to 33 s.", "r²SCAN+SOC single point with band energies (12 atoms, 75 k-points, bands at 3 k-points): 8 s on 4 vCPUs (Intel Xeon).", "Gaussian-process model of a hybrid's correction to the bands, 3 runs: 1 to 2 s each on 4 vCPUs (AMD EPYC), summing to 4 s.", "HSE06+SOC single point with band energies, 2 runs (12 atoms, 4×4×4 k-mesh, light settings): 26 s (bands at 20 k-points) and 33 s (bands at 28 k-points) on 16 vCPUs (AMD EPYC).", "BoltzTraP2, band interpolation and Boltzmann transport (12 atoms, 8 bands, 240 irreducible k-points): 6 s on 4 vCPUs (AMD EPYC).", "BoltzTraP2, band interpolation and search for valleys (12 atoms, 8 bands, 240 irreducible k-points): 3 s on 4 vCPUs (AMD EPYC).", "Together these used 26 vCPU-minutes."]}}